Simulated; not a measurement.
{"formula": "Rb2Bi2(SeO3)3F2", "space_group": "Cm", "property": "barrier to an ion's migration", "of": {"ion": "F", "charge": -1, "mechanism": "vacancy", "path": "the easiest"}, "method": {"name": "HSE06 in a supercell, on paths from nudged elastic bands in the learned potential PET-MAD", "program": "The DFT code, with UPET 0.3.1 and ASE 3.30 for the paths", "known_error": "In our tests on 21 barriers of charged defects in insulators, nearly all of them vacancies, HSE06 missed the measured one by 0.16 eV on average and was too low in 17, where r²SCAN missed by 0.13 eV."}, "notes": ["The barrier is the least energy, above the lowest form of one isolated vacancy, at which the hops that were found join into an endless path. The energy to make the vacancy, its binding to other defects, and zero-point motion are left out.", "The potential's own figures and the size corrections come from structures that the learned potential PET-MAD relaxed and DFT didn't. The potential was trained on r²SCAN, and has no notion of charge.", "Each energy has its own size correction, for the strain between the defect and its periodic copies, which the potential finds in a cell of 288 atoms.", "HSE06 samples the supercell's whole zone with one special k-point.", "The limiting hop is that of DFT's path, and needn't be the one that sets the potential's own barrier.", "The search follows a limited number of forms and hops, and can miss a lower path.", "Fixed settings of the search for hops, unless a run says otherwise: BFGS relaxes the defect's forms to 0.015 eV/Å or for 150 steps, whichever comes first. Each hop is first relaxed halfway along, in up to 5 of the roomiest ways past the atoms in between. Only hops that may bear on a barrier, and a few more, get a band, by one of those ways. Another way gets one only if its middle lies below that band's top, so a lower way can be missed. A band starts with 5 to 9 images between its ends, and has springs of 1 eV/Å² and the improved tangent. FIRE moves it to 0.3 eV/Å or for 25 steps, and then, with its top image climbing and looser limits for the others, to 0.04 eV/Å or for 80 steps. A band that passes a resting place is split there. A top image that hasn't settled is then moved on its own, by BFGS. A hop is given up if its ends relax to other places, if over 0.12 eV/Å is left on its top image, or if an atom jumps over 2.2 Å between images. In a larger cell BFGS relaxes each form and saddle to 0.01 eV/Å or for 110 steps, with a saddle kept from moving along its unstable mode, or along its band if none is found. It counts as lost there if its fastest atom's distance to one of its 4 nearest neighbours changes by over 0.3 Å. Any band still running 120 minutes into the search is stopped, and so is any relaxation at 180 minutes.", "Fixed settings of the denser bands in PET-MAD: up to 12 hops that still have no saddle, and may decide the easiest path or the barrier that was asked for, get such bands from two starts, and keep the lower. Those have 7 to 35 images between their ends, whatever number the run has set, and springs of 5 eV/Å². FIRE moves them whole for up to 250 steps, and only then do their top images climb, by BFGS. They are given up 220 minutes into the search, and in this potential the search's other two limits on time are 180 minutes longer than usual.", "Fixed settings of DFT's correction of a hop: it takes up to 10 quasi-Newton steps, which start from the potential's force constants and move no atom over 0.2 Å. They end once the next is predicted to change the energy by under 0.02 eV, or 0.06 after the last that is allowed, and that change is added. A saddle whose first forces reach 0.15 eV/Å (rms) is also tested by a step off it, if any step is left. HSE06 takes its own such steps after the semilocal functional's, from that one's geometry and force constants wherever it has settled the cell.", "The values leave out spin–orbit coupling.", "The remaining notes are on the crystal's structure and ground state.", "With spin–orbit coupling a gap in r²SCAN is usually too narrow, so it needn't be nearer the real one than the gap without."], "values": {"barrier_eV": 0.48, "path_crosses_the_crystal": "along b", "hops_calculated_in_DFT": [{"between": "two F sites", "length_Å": 2.96, "direction": "along b", "saddle_above_the_lowest_form_eV": 0.44}, {"between": "two F sites", "length_Å": 3.01, "direction": "along b", "saddle_above_the_lowest_form_eV": 0.48}], "neighbours_of_the_moving_ion": {"at_the_limiting_saddle": "1 Bi at 2.20 Å and 1 Rb at 2.66 Å", "nearest_other_atom_there": "O at 2.81 Å", "nearest_Bi_there_had_they_not_moved": "2.11 Å", "nearest_Bi_when_it_is_on_its_lattice_site": "2 at 2.23 to 2.48 Å"}, "size_correction_in_the_barrier_eV": -0.06, "by_the_learned_potential_alone": {"barrier_eV": 0.47, "energies_along_the_limiting_hop_without_size_correction_eV": [0.0, 0.1, 0.35, 0.48, 0.33, 0.09, 0.0], "limiting_hop_bows_by_Å": 0.5}}, "structure": {"cell": {"a": 13.189, "b": 5.971, "c": 7.719, "beta": 92.91}, "sites": [["Rb", "2a", 0, 0, 0], ["Rb", "2a", 0.4246, 0, 0.3419], ["Bi", "2a", 0.1151, 0, 0.5226], ["Bi", "2a", 0.7115, 0, 0.1821], ["Se", "2a", 0.3088, 0, 0.8973], ["Se", "2a", 0.6117, 0, 0.7498], ["Se", "2a", 0.8432, 0, 0.5623], ["O", "2a", 0.1878, 0, 0.8135], ["O", "2a", 0.5843, 0, 0.9635], ["O", "2a", 0.9415, 0, 0.4246], ["O", "4b", 0.0378, 0.2849, 0.6683], ["O", "4b", 0.2723, 0.2842, 0.4775], ["O", "4b", 0.3092, 0.2237, 0.0357], ["F", "4b", 0.0973, 0.2522, 0.2669]], "relaxed_in": "r²SCAN", "starting_structure": "a measured one from the Crystallography Open Database"}, "ground_state": {"method": "r²SCAN", "program": "dft", "energy_above_hull_meV_per_atom": 0, "magnetic_order": "none"}, "notes_on_the_results": {"notes": ["The supercell has 72 atoms and repeats every 9.8 Å, with the crystal's lattice held. The vacancy is made by removing F⁻, against a uniform background charge, so no polaron goes with it. The lattice is r²SCAN's, and HSE06's own could give another barrier. The potential has no notion of charge, so its own energies may be those of another charge.", "For comparison, r²SCAN by the DFT code puts the limiting saddle 0.48 eV above the same form of the vacancy, with the same correction for the cell's size, where HSE06 has 0.48. r²SCAN's forces were already small for the vacancy and the saddle, which it left as the potential had relaxed them.", "On the vacancy as the potential had relaxed it, HSE06 found forces of 0.45 eV/Å (rms), and took 1 step, which moved atoms by up to 0.05 Å. On the saddle as the potential had relaxed it, HSE06 found forces of 0.46 eV/Å (rms), and took 1 step, which moved atoms by up to 0.08 Å.", "In the supercell the potential has 0.45 eV for the saddle that limits its own easiest path, and on the same structures, with no atom moved, a second potential, PET-OMat, has 0.45 eV.", "The remaining notes are on the crystal's structure and ground state.", "Without spin–orbit coupling, a wide gap in r²SCAN of an oxide of Bi is typically within about 10% of the measured edge of absorption."]}, "run_times": {"this_property": ["HSE06 single point, 9 runs: from 16 s (18 atoms, 15 k-points) to 76 s (71 atoms, 1 k-point, charged cell) on 16 vCPUs, summing to 8.3 min.", "r²SCAN single point, 4 runs: from 7 s (18 atoms, 15 k-points) to 26 s (71 atoms, 1 k-point, charged cell) on 4 vCPUs (AMD EPYC), summing to 83 s.", "The learned potential PET-MAD, relaxations and nudged elastic bands for a vacancy's hops, then single points of the smaller cell in PET-OMat (71 atoms, at least 2 paths, minima and saddles relaxed again with 287 atoms): 2.9 min on 16 vCPUs (AMD EPYC).", "The learned potential PET-MAD, finite-difference Hessian to precondition DFT's steps, 3 runs (71 atoms): 77 s each on 4 vCPUs (AMD EPYC), summing to 3.9 min.", "Together these used 3.3 vCPU-hours."]}}